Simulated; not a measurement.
{"property": "adsorption energy", "adsorbate": "PH3", "adsorbate_name": "phosphine", "adsorbate_formula": "H3P", "surface": "a free monolayer of h-BN", "series": ["Adsorption of the hydrides of Si, P, S and Cl on a free monolayer of h-BN, changing the element", "Adsorption of the hydrides of group 15 on a free monolayer of h-BN, changing the element", "Adsorption of PH3 on layered materials, changing the material"], "definition": "The energy of the slab with one adsorbate, less those of the relaxed clean slab and the free adsorbate, so that a negative one means binding. It has no zero-point, thermal or spin–orbit term.", "method": "Plane-wave PAW DFT, with a dipole correction and Gaussian smearing of 0.01 eV, extrapolated to none. r²SCAN+rVV10 relaxed the slabs at a cutoff of 570 eV with the Γ point. rev-vdW-DF2, RPBE-D3, HSE06-D3 and ωB97M-V are self-consistent single points on those structures, at 510 eV (570 for ωB97M-V). D3 is the dftd3 library's, with zero damping for RPBE and Becke–Johnson damping for HSE06. The free adsorbate is in a box, at Γ. The DFT code's cutoffs are the middle of a smooth edge, and its single points have its search for lower electronic states. The slab's runs have no spin, and that with the adsorbate was tested for a magnetic state.", "slab": "The sheet has the bulk crystal's lattice, and one atom is held so that it can't drift. Its cell has 25 B and 25 N, and one adsorbate on one side, which is 0.74 per nm².", "search": "The learned potential PET-MAD with D3 proposed poses from 80 starts and 48 further moves. DFT took a few steps in 10 trials, and went on to relax 4. The search was for the whole molecule, and didn't look for its reactions, whose products may lie much lower. Starts were put in contact, so a barrier may lie between the gas and a structure here.", "known_errors": "Against 9 measured energies of hydrocarbons, N₂ and CO on graphite or graphene, r²SCAN+rVV10 passed our check. It missed them by 0.01 eV on average (3% of their mean), and changes between like cases by 0.02 eV (7%). The other methods' errors in the energies were 6% in rev-vdW-DF2 and 6% in RPBE-D3. None of those adsorbates had P, so this case counts as unchecked. In 76 adsorptions of molecules on silicon and, less often, its oxide and nitride, mostly weak ones, the mean differences from our values corrected to CCSD(T) were 8% (0.05 eV) for r²SCAN+rVV10, 10% for rev-vdW-DF2, 12% for ωB97M-V, 15% for RPBE-D3 and 17% for HSE06-D3. In 70 random cases, two searches that were at least as thorough as this one differed by over 0.05 eV in five (by up to 1.2 eV, or about 50%), and in a sixth only one of them found a minimum with the molecule whole. So a lower structure is missed in a few per cent or more. In 25 cases, 1.3 to 2 times the area moved the energy by 0.02 eV on average (1%), and 0.19 at most. In 27 cases on nine crystalline faces, a slab half as thick again moved it by 0.01 eV on average (1%) and 0.08 at most, but on rutile TiO₂(110) the thickness moved it by up to 0.3 eV (12%).", "adsorption_energy_eV": {"r²SCAN+rVV10": -0.19, "rev-vdW-DF2": -0.18, "RPBE-D3": -0.19, "HSE06-D3": -0.22, "ωB97M-V": -0.22}, "agreement": "The 5 functionals agree on the sign. They span 0.04 eV, or 21% of r²SCAN+rVV10's value.", "in_r²SCAN+rVV10": {"geometry": {"about": "A bond here is a distance within 0.4 Å of the sum of two covalent radii, or 0.3 Å with H.", "binding": "No atom of it is within bonding distance of the surface, and it has no ordinary hydrogen bond.", "pair_that_comes_nearest_to_a_bond_ang": {"adsorbate P to surface N": 3.35}, "height_of_its_lowest_P_over_the_outermost_B_and_N_ang": 3.31, "its_most_changed_bonds_free_and_adsorbed_ang": {"P–H": [[1.419, 1.42], [1.419, 1.42], [1.419, 1.42]]}, "largest_move_in_the_slab_but_for_H_ang": {"N": 0.01}, "shortest_distance_to_its_periodic_images_ang": 10.48}, "parts_of_the_energy_eV": {"straining_the_slab": 0.0, "straining_the_adsorbate": 0.0, "joining_the_two_in_those_shapes": -0.19}, "rVV10's_term_within_the_whole_eV": -0.11, "bader_charges_e": {"net_on_the_adsorbate's_atoms": 0.0}, "dipole_of_the_free_adsorbate_debye": 0.64, "shift_of_the_vacuum_level_on_adsorption_eV": -0.02, "vibrations": {"about": "Harmonic and unscaled. The slab is fixed. Modes against the surface are rough, and those under 100 cm⁻¹ aren't listed.", "free_per_cm": [2404, 2403, 2392, 1132, 1132, 1000], "adsorbed_per_cm": [2398, 2395, 2384, 1130, 1125, 996, 179, 171], "change_of_zero_point_energy_on_adsorption_eV": 0.03}, "structure": {"about": "In Å, from the slab's nearest atom, with z along the outward normal.", "cell_ang": [[12.503, 0.0, 0.0], [-6.251, 10.828, 0.0], [0.0, 0.0, 17.0]], "adsorbate": ["P -0.05 1.59 3.33", "H 1.11 0.89 2.91", "H 0.03 1.06 4.65", "H -0.92 0.55 2.89"], "nearest_atoms_of_the_slab": ["B 0.00 0.00 0.00", "N -1.25 -0.72 0.01", "N 0.00 1.44 -0.01", "B 1.25 2.17 0.00", "N 2.50 1.44 0.01", "N 1.25 -0.72 0.01", "B 2.50 0.00 0.02", "B -2.50 0.00 0.02", "B -1.25 2.17 0.00", "N -2.50 1.44 0.02"]}}, "orbital_levels_from_the_vacuum_eV": {"about": "A thin slab's edges differ from a thick crystal's, and may be those of either face. An empty level within 1.2 eV of the vacuum is left out.", "r²SCAN+rVV10": {"clean_slab_over_the_whole_zone": {"highest_filled": -6.03}, "free_adsorbate": {"highest_filled": -6.95}, "clean_slab_on_the_mesh": {"highest_filled": -6.44}, "with_the_adsorbate_on_the_mesh": {"highest_filled": -6.42, "shares_of_those_on_the_adsorbate": [0.0]}}, "HSE06": {"clean_slab_over_the_whole_zone": {"highest_filled": -6.57}, "free_adsorbate": {"highest_filled": -7.51}, "clean_slab_on_the_mesh": {"highest_filled": -7.0}, "with_the_adsorbate_on_the_mesh": {"highest_filled": -6.99, "shares_of_those_on_the_adsorbate": [0.0]}}}, "runs_below": "They are those on the slab with its adsorbate, and any that ran out of memory. The references' had like inputs, and are left out with their warnings. The first steps were stopped after six on purpose, which the DFT code can call a failure.", "run_times": ["search for poses with the learned potential PET-MAD-S 1.6.0 and D3 (54 atoms): 385 s on 16 vCPUs (Intel Xeon).", "r²SCAN+rVV10 first steps from several poses in the DFT code, 3 runs (54 atoms): 75 to 158 s each on 8 vCPUs (AMD EPYC).", "r²SCAN+rVV10 relaxation, 4 runs (54 atoms): 16 to 67 s each on 8 vCPUs (AMD EPYC, Intel Xeon).", "r²SCAN+rVV10 forces at displaced structures, for vibrations, in the DFT code (54 atoms): 330 s on 8 vCPUs (AMD EPYC).", "r²SCAN+rVV10 single point, 2 runs (54 atoms): 58 to 82 s each on 8 vCPUs (AMD EPYC).", "rev-vdW-DF2 and RPBE single points (54 atoms): 22 s on 8 vCPUs (Intel Xeon).", "HSE06 single point (54 atoms): 17 s on one H200.", "ωB97M-V single point (54 atoms): 13 s on one H200."]}